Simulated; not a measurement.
{"formula": "Cs2Ag2Cl5", "space_group": "P4/mmm", "property": "relaxed structure and formation energy", "method": {"name": "r²SCAN+rVV10", "program": "dft"}, "notes": ["A learned potential took the relaxation's first steps, and DFT finished it. No distortion of lower symmetry was looked for, except any that an order of spins or orbitals brings, so the crystal may be unstable against one.", "The hull is built from a list of measured and predicted phases of these elements, in the same method. Most of those were relaxed by a learned potential and then loosely by DFT, which in a few left the potential's cell as it was.", "In our tests the cohesive energies of 22 transition metals missed by 0.4 eV per atom on average, and a compound carries its elements' errors in proportion.", "The states at the Fermi level are averaged over about 0.1 eV.", "A label such as Cs1 counts that element's sites, in the structure's order.", "The formation energy is relative to bcc Cs, fcc Ag and Cl₂ molecules.", "Our list of phases has no other structure of this formula, so none was compared."], "caution": "Some of these results are doubtful; see the notes after them.", "structure": {"cell": {"a": 5.042, "c": 10.506}, "sites": [["Cs", "1a", 0, 0, 0], ["Cs", "1b", 0, 0, 0.5], ["Ag", "2h", 0.5, 0.5, 0.2525], ["Cl", "1c", 0.5, 0.5, 0], ["Cl", "4i", 0, 0.5, 0.2756]], "relaxed_in": "r²SCAN+rVV10", "before_relaxation": {"source": "a calculated one from the Alexandria database", "space_group": "P4/mmm", "cell": {"a": 5.107, "c": 11.018}, "sites": [["Cs", "1a", 0, 0, 0], ["Cs", "1b", 0, 0, 0.5], ["Ag", "2h", 0.5, 0.5, 0.2467], ["Cl", "1c", 0.5, 0.5, 0], ["Cl", "4i", 0, 0.5, 0.2785]]}}, "values": {"formation_energy_eV_per_atom": -1.437, "energy_above_hull_meV_per_atom": 22, "cohesive_energy_eV_per_atom": 3.04, "band_gap_eV": 0.0, "states_at_fermi_level_per_eV_per_atom": 0.17, "unenhanced_sommerfeld_coefficient_mJ_per_K2_per_mol_of_atoms": 0.4, "density_g_per_cm3": 4.1, "volume_Å3_per_atom": 29.67, "magnetic_order": "none", "dimensions_of_bonding": 3, "is_polar": false, "nearest_neighbours_Å": {"Ag–Cl": 2.53, "Cs–Cl": 3.45}, "neighbours": {"Cs1": "12 Cl (4 at 3.57 and 8 at 3.84 Å) [CsCl₁₂ cuboctahedron]", "Cs2": "8 Cl at 3.45 Å [distorted CsCl₈ cube]", "Ag": "5 Cl (4 at 2.53 and 1 at 2.65 Å) [AgCl₅ square pyramid]", "Cl1": "2 Ag at 2.65 Å (180° apart) and 4 Cs at 3.57 Å", "Cl2": "2 Ag at 2.53 Å (169° apart) and 4 Cs (2 at 3.45 and 2 at 3.84 Å)"}, "lowest_mixture_of_other_formulas": [{"formula": "CsAgCl3", "space_group": "I4/mmm", "share_of_atoms": 0.556, "formation_energy_eV_per_atom": -1.413, "structure_is_from": "the Materials Project"}, {"formula": "CsAgCl2", "space_group": "Cmcm", "share_of_atoms": 0.444, "formation_energy_eV_per_atom": -1.518, "structure_is_from": "the Materials Project"}], "energy_above_that_mixture_meV_per_atom": 22}, "notes_on_the_results": {"notes": ["Through its 5 Cl, Ag shares corners with 5 Ag (Ag–Cl–Ag 169 to 180°). That count leaves out Cs.", "The relaxed crystal is itself among the listed phases, one from Alexandria.", "No lower state came from starting with parallel or opposed spins. The relaxation ended with a net 0.08 μB in its cell of 9 atoms, which counts as only a trace, so the final run had no spin.", "By the formula's charges, there are holes on its Ag or its anions, which r²SCAN+rVV10 may spread too far. So the real crystal may have moments or a gap, as most other salts with such holes do in our calculations."], "on_the_method": {"known_error": "On compounds with a large volume per atom in our tests, it missed measured formation enthalpies by 0.06 eV per atom and volumes by 1.7% on average. Its competing phases and elements may have used any of our builds. Put on one zero, their energies agreed within 0.13 meV per atom in nine of ten, but about one magnetic run in fifty ended in another state."}}, "run_times": {"relaxation_and_ground_state": ["The learned potential PET-MAD, first guess at the structure, which DFT may not use (9 atoms): 12 s on 4 vCPUs (AMD EPYC).", "r²SCAN+rVV10 single point, 10 runs: from 6 s (9 atoms, 64 k-points, light settings) to 41 s (18 atoms, 32 k-points, spin-polarised, light settings) on 4 vCPUs (Intel Xeon), summing to 3.4 min.", "r²SCAN+rVV10 relaxation, 2 runs (9 atoms, 144 k-points, spin-polarised, 5 steps): 13 to 19 s each on 16 vCPUs (Intel Xeon).", "r²SCAN+rVV10 single point with band energies (9 atoms, 192 k-points, bands at 108 k-points): 12 s on 16 vCPUs (Intel Xeon).", "Together these used 26 vCPU-minutes."]}}